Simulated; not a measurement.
{"formula": "NH4WCl6", "space_group": "C2/c", "property": "effective masses", "method": {"name": "r²SCAN+U+rVV10 without spin–orbit coupling or phonons, as the bare bands' conductivity masses, averaged over each edge's carriers at 300 K", "program": "The DFT code and BoltzTraP2 26.3.1"}, "notes": ["A carrier's mass is the harmonic mean over directions.", "The distance to the next band is the least at one k-point, among the states within 0.1 eV of the edge.", "Spin–orbit coupling on its heavy atoms can change the masses markedly.", "The moments are held in their order, which a real crystal may have lost at 300 K. Another order, even of nearly the same energy, can halve or double a heavy mass.", "Values are capped at 50 mₑ. A heavier mass is only rough, and the interpolation's noise can make it far too light.", "These masses can depend strongly on the U, and with the same U two codes differed by a quarter in one of our tests. Real carriers in such a crystal may hop as small polarons, which are left out.", "Coordinates of k are in the reciprocal axes of the conventional cell.", "The remaining notes are on the crystal's structure and ground state.", "The magnetic orders were compared without spin–orbit coupling, which is strong on W, and can change which is lowest.", "r²SCAN+U+rVV10 can choose the wrong magnetic order, or give one to a crystal that really has none.", "A U can give moments to a compound with one d electron that really has none, as it does the metal SrVO₃, and VO₂, whose ions really pair."], "caution": "Some of these results are doubtful; see the notes after them.", "structure": {"cell": {"a": 11.638, "b": 6.186, "c": 11.819, "beta": 100.68}, "sites": [["N", "4e", 0, 0.1052, 0.25], ["H", "8f", 0.0309, -0.0101, 0.8199], ["H", "8f", 0.0669, 0.2002, 0.2315], ["W", "4c", 0.25, 0.25, 0], ["Cl", "8f", 0.0795, 0.3985, 0.8963], ["Cl", "8f", 0.147, 0.0618, 0.5336], ["Cl", "8f", 0.2099, 0.4081, 0.17]], "relaxed_in": "r²SCAN+U+rVV10 (U = 3 eV on W)", "starting_structure": "a measured one from the Crystallography Open Database"}, "values": {"electron_mass_mₑ": 4.0, "electron_masses_by_direction_mₑ": {"along a": 1.8, "along b": 5.5, "normal to the ab plane": "over 50"}, "electron_density_of_states_mass_mₑ": 9.9, "effective_density_of_conduction_states_at_300_K_per_cm3": 7.8e+20, "conduction_bottom_at": "Γ", "distance_to_the_next_conduction_band_of_its_spin_eV": 0.02, "hole_mass_mₑ": 7.5, "hole_masses_by_direction_mₑ": {"along a": 4.5, "along b": 6.4, "normal to the ab plane": 50}, "hole_density_of_states_mass_mₑ": 7.8, "effective_density_of_valence_states_at_300_K_per_cm3": 5.4e+20, "valence_top_at": "near k = (0.43, 0.2, −0.5)", "distance_to_the_next_valence_band_of_its_spin_eV": 0.81}, "ground_state": {"method": "r²SCAN+U+rVV10", "program": "dft", "energy_above_hull_meV_per_atom": 0, "magnetic_order": "antiferromagnetic", "kind_of_order_is_decided_in_this_method": false}, "notes_on_the_results": {"notes": ["Electrons, whose edge lies at Γ: 1.80 mₑ along a, 5.51 along b and 170 normal to the ab plane, with a harmonic mean of 4.03. Their density-of-states mass, with all bands and valleys, is 9.89 mₑ. At the edge's own wavevector, the next band of its spin lies 0.05 eV higher. Among the states within 0.1 eV of the edge, that vertical distance falls to about 0.02 eV.", "HSE06 puts the conduction bottom at zone-boundary point k = (0.5, 0.5, −0.5), so the electrons' masses may differ from these.", "The remaining notes are on the crystal's structure and ground state.", "The magnetic order is undecided, since the lowest states are too close to rank with confidence.", "The gap depends on the order: in r²SCAN+U+rVV10 and on the same k-points, another state, with a net moment of 1.0 μB per formula unit, has a gap that is 0.14 eV narrower.", "The gap in r²SCAN+U+rVV10 may be too narrow, but a U on Mo or W can also open a gap in a crystal that is really a metal."], "on_the_method": {"known_error": "We have no test on magnets or on crystals of molecules or on bands as narrow as its electrons' and holes', whose masses depend strongly on the functional and the U, and whose real carriers often hop as small polarons."}}, "run_times": {"this_property": ["r²SCAN+U+rVV10 single point with band energies, 6 runs (24 atoms, 98 k-points, spin-polarised): from 27 s (bands at 2 k-points) to 63 s (bands at 320 k-points) on 16 vCPUs (AMD EPYC), summing to 4.6 min.", "BoltzTraP2, band interpolation and Boltzmann transport (24 atoms, 6 bands, 599 irreducible k-points): 7 s on 4 vCPUs (AMD EPYC).", "Together these used 74 vCPU-minutes."]}}